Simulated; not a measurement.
{"material": "amorphous Hf₀.₆Nb₀.₄O₂.₂ on 4H-SiC", "family": "amorphous insulators on GaN and silicon carbide", "design": {"channel": "4H-SiC", "host": "Hf", "guest": "Nb", "share": 0.4, "nitrogen": 0}, "what": "one periodic stack of amorphous Hf₀.₆Nb₀.₄O₂.₂ and 4H-SiC(0001), with two interfaces", "formula": "Hf18Nb12C120H24O78Si120", "method": "Quenched from the melt with the learned potential PET-MAD, and partly relaxed in r²SCAN with the channel's inner planes held. The barriers use this stack's line-up, HSE06 edges for the channel, and dielectric-dependent PBE0 edges for the vibrating glass. The channel is two mirrored halves, whose backs are capped with hydrogen and face each other across a gap.", "check_against_measurements": {"summary": "Barriers for holes were compared with 18 photoemission values from three groups, mostly of simple oxides on GaN. A change of insulator within one group's values was 0.63 eV off, against 1.03 eV for predicting no change, but among the metal oxides alone it was hardly better than predicting no change. Barriers for electrons failed the same check (1.6 eV off, no better than no change), and oxynitrides, the interface's own dipole and the other properties are unchecked.", "properties": {"barrier for holes": {"bar": "missed, with an error in a change of 0.63 eV, where 0.5 was allowed and predicting no change gives 1.03", "least_change_taken_as_resolved": "0.65 eV"}}, "failed": {"barrier for electrons": "an error in a change of 1.63 eV, against a bar of 0.50 and 1.60 for predicting no change"}}, "known_limit": "Against 12 measured cases on GaN and SiC, ten of this method's conduction edges were within about 0.8 eV, as often high as low. MgO's was about 3 eV too low, and that of an oxide of Al and Ti 1.5 eV too high. So a change in the barrier for electrons between insulators was no better than predicting none.", "caveats": ["By our own rule, a cell is partly crystallised if its cations' strongest Bragg peak is over half a perfect crystal's. Glassy ones have 0.15 to 0.4 of it, and some lie between.", "The hybrid's gaps of these glasses can miss those of real films by about 2 eV either way. Silica's is 9.9 eV against a measured 8.9 (Afanas'ev and Stesmans, 2000), and MgO's barriers on GaN are 2.3 eV for holes and 0.1 for electrons, against a measured 1.2 and 2.8 (Supardan and colleagues, 2019)."], "against_photoemission": "This very pair wasn't compared. In the check's HfO₂ on 4H-SiC, the insulator's conduction edge over the channel's valence edge is 0.23 eV above one group's measured value, and the barrier for holes is 0.57 eV above one group's measured value. This design may miss by another amount.", "quench_ps": 13.8, "partly_crystallised": false, "strongest_bragg_peak_of_the_cations": 0.486, "barriers_ev": {"electrons": 0.225, "holes": 2.15}, "r2scan_gap_at_one_k_point_ev": 1.963, "largest_force_left_ev_angstrom": 0.164, "structure_from_learned_potential": {"lattice_angstrom": [[9.228, 5.328, 0.0], [-9.228, 5.328, 0.0], [0.0, 0.0, 49.758]], "sites_fractional": [["Si", 0.0021, 0.5009, 0.5501], ["Si", 0.1673, 0.8351, 0.5508], ["Si", 0.0047, 0.0023, 0.551], ["Si", 0.1656, 0.3334, 0.5497], ["Si", 0.3309, 0.6707, 0.5496], ["Si", 0.3354, 0.169, 0.5505], ["Si", 0.496, 0.5016, 0.5521], ["Si", 0.6587, 0.8294, 0.5527], ["Si", 0.502, 0.0041, 0.5504], ["Si", 0.6677, 0.3364, 0.5511], ["Si", 0.8345, 0.6679, 0.5508], ["Si", 0.8337, 0.1691, 0.5514], ["C", 0.1645, 0.6692, 0.5376], ["C", 0.334, 0.0014, 0.5383], ["C", 0.1685, 0.1686, 0.5377], ["C", 0.3313, 0.5014, 0.538], ["C", 0.4997, 0.837, 0.5378], ["C", 0.5007, 0.3369, 0.5389], ["C", 0.6652, 0.6664, 0.5392], ["C", 0.8322, 0.9988, 0.5405], ["C", 0.6679, 0.1691, 0.5381], ["C", 0.8346, 0.5012, 0.5384], ["C", 0.0013, 0.8351, 0.538], ["C", 0.9994, 0.3329, 0.5378], ["Si", 0.166, 0.6672, 0.4999], ["Si", 0.3333, 0.0, 0.5002], ["Si", 0.167, 0.1669, 0.5], ["Si", 0.3332, 0.5001, 0.5002], ["Si", 0.5004, 0.8343, 0.5002], ["Si", 0.5002, 0.3344, 0.5006], ["Si", 0.6661, 0.6665, 0.5008], ["Si", 0.8327, 0.9993, 0.5011], ["Si", 0.6669, 0.1669, 0.5003], ["Si", 0.8334, 0.5001, 0.5003], ["Si", 0.0003, 0.8336, 0.5002], ["Si", 0.9997, 0.3331, 0.5], ["C", 0.1667, 0.5, 0.4876], ["C", 0.3333, 0.8333, 0.4876], ["C", 0.1667, 1.0, 0.4876], ["C", 0.3333, 0.3333, 0.4876], ["C", 0.5, 0.6667, 0.4876], ["C", 0.5, 0.1667, 0.4876], ["C", 0.6667, 0.5, 0.4876], ["C", 0.8333, 0.8333, 0.4876], ["C", 0.6667, 1.0, 0.4876], ["C", 0.8333, 0.3333, 0.4876], ["C", 0.0, 0.6667, 0.4876], ["C", 0.0, 0.1667, 0.4876], ["Si", 0.1667, 0.5, 0.4495], ["Si", 0.3333, 0.8333, 0.4495], ["Si", 0.1667, 1.0, 0.4495], ["Si", 0.3333, 0.3333, 0.4495], ["Si", 0.5, 0.6667, 0.4495], ["Si", 0.5, 0.1667, 0.4495], ["Si", 0.6667, 0.5, 0.4495], ["Si", 0.8333, 0.8333, 0.4495], ["Si", 0.6667, 1.0, 0.4495], ["Si", 0.8333, 0.3333, 0.4495], ["Si", 0.0, 0.6667, 0.4495], ["Si", 0.0, 0.1667, 0.4495], ["C", 0.1667, 0.6667, 0.4369], ["C", 0.3333, 0.0, 0.4369], ["C", 0.1667, 0.1667, 0.4369], ["C", 0.3333, 0.5, 0.4369], ["C", 0.5, 0.8333, 0.4369], ["C", 0.5, 0.3333, 0.4369], ["C", 0.6667, 0.6667, 0.4369], ["C", 0.8333, 0.0, 0.4369], ["C", 0.6667, 0.1667, 0.4369], ["C", 0.8333, 0.5, 0.4369], ["C", 0.0, 0.8333, 0.4369], ["C", 0.0, 0.3333, 0.4369], ["Si", 0.1667, 0.6667, 0.3989], ["Si", 0.3333, 0.0, 0.3989], ["Si", 0.1667, 0.1667, 0.3989], ["Si", 0.3333, 0.5, 0.3989], ["Si", 0.5, 0.8333, 0.3989], ["Si", 0.5, 0.3333, 0.3989], ["Si", 0.6667, 0.6667, 0.3989], ["Si", 0.8333, 0.0, 0.3989], ["Si", 0.6667, 0.1667, 0.3989], ["Si", 0.8333, 0.5, 0.3989], ["Si", 0.0, 0.8333, 0.3989], ["Si", 0.0, 0.3333, 0.3989], ["C", 1.0, 0.5, 0.3864], ["C", 0.1667, 0.8333, 0.3864], ["C", 0.0, 0.0, 0.3864], ["C", 0.1667, 0.3333, 0.3864], ["C", 0.3333, 0.6667, 0.3864], ["C", 0.3333, 0.1667, 0.3864], ["C", 0.5, 0.5, 0.3864], ["C", 0.6667, 0.8333, 0.3864], ["C", 0.5, 1.0, 0.3864], ["C", 0.6667, 0.3333, 0.3864], ["C", 0.8333, 0.6667, 0.3864], ["C", 0.8333, 0.1667, 0.3864], ["Si", 1.0, 0.5, 0.3483], ["Si", 0.1667, 0.8333, 0.3483], ["Si", 0.0, 0.0, 0.3483], ["Si", 0.1667, 0.3333, 0.3483], ["Si", 0.3333, 0.6667, 0.3483], ["Si", 0.3333, 0.1667, 0.3483], ["Si", 0.5, 0.5, 0.3483], ["Si", 0.6667, 0.8333, 0.3483], ["Si", 0.5, 1.0, 0.3483], ["Si", 0.6667, 0.3333, 0.3483], ["Si", 0.8333, 0.6667, 0.3483], ["Si", 0.8333, 0.1667, 0.3483], ["C", 0.1667, 0.6667, 0.3357], ["C", 0.3333, 0.0, 0.3357], ["C", 0.1667, 0.1667, 0.3357], ["C", 0.3333, 0.5, 0.3357], ["C", 0.5, 0.8333, 0.3357], ["C", 0.5, 0.3333, 0.3357], ["C", 0.6667, 0.6667, 0.3357], ["C", 0.8333, 0.0, 0.3357], ["C", 0.6667, 0.1667, 0.3357], ["C", 0.8333, 0.5, 0.3357], ["C", 0.0, 0.8333, 0.3357], ["C", 0.0, 0.3333, 0.3357], ["H", 0.1667, 0.6667, 0.3142], ["H", 0.3333, 0.0, 0.3142], ["H", 0.1667, 0.1667, 0.3142], ["H", 0.3333, 0.5, 0.3142], ["H", 0.5, 0.8333, 0.3142], ["H", 0.5, 0.3333, 0.3142], ["H", 0.6667, 0.6667, 0.3142], ["H", 0.8333, 0.0, 0.3142], ["H", 0.6667, 0.1667, 0.3142], ["H", 0.8333, 0.5, 0.3142], ["H", 0.0, 0.8333, 0.3142], ["H", 0.0, 0.3333, 0.3142], ["Si", 0.9999, 0.5021, 0.9998], ["Si", 0.169, 0.8384, 0.0001], ["Si", 0.9988, 0.0031, 0.9999], ["Si", 0.1646, 0.3363, 0.9988], ["Si", 0.3309, 0.6678, 0.0001], ["Si", 0.3334, 0.1727, 0.0011], ["Si", 0.5029, 0.5067, 0.9984], ["Si", 0.6641, 0.8353, 0.001], ["Si", 0.4983, 0.0054, 0.9996], ["Si", 0.6649, 0.3353, 0.0003], ["Si", 0.8315, 0.6665, 0.999], ["Si", 0.8315, 0.1704, 0.9995], ["C", 0.1659, 0.6694, 0.0127], ["C", 0.3338, 0.0058, 0.0131], ["C", 0.1649, 0.17, 0.0126], ["C", 0.3337, 0.5015, 0.0118], ["C", 0.4968, 0.8366, 0.0125], ["C", 0.5002, 0.3391, 0.0124], ["C", 0.667, 0.6694, 0.0127], ["C", 0.8324, 0.0028, 0.0121], ["C", 0.6648, 0.1688, 0.0128], ["C", 0.8329, 0.5013, 0.0124], ["C", 0.9986, 0.8351, 0.0115], ["C", 0.9996, 0.3353, 0.0124], ["Si", 0.1665, 0.667, 0.0505], ["Si", 0.3337, 0.0011, 0.0507], ["Si", 0.1662, 0.1674, 0.0505], ["Si", 0.3335, 0.5, 0.0501], ["Si", 0.4991, 0.8339, 0.0505], ["Si", 0.5002, 0.3348, 0.0505], ["Si", 0.6666, 0.6667, 0.0504], ["Si", 0.8334, 0.0006, 0.0504], ["Si", 0.6663, 0.167, 0.0505], ["Si", 0.8334, 0.5001, 0.0503], ["Si", 0.9995, 0.8334, 0.0501], ["Si", 0.0, 0.3337, 0.0503], ["C", 0.1667, 0.5, 0.0631], ["C", 0.3333, 0.8333, 0.0631], ["C", 0.1667, 1.0, 0.0631], ["C", 0.3333, 0.3333, 0.0631], ["C", 0.5, 0.6667, 0.0631], ["C", 0.5, 0.1667, 0.0631], ["C", 0.6667, 0.5, 0.0631], ["C", 0.8333, 0.8333, 0.0631], ["C", 0.6667, 1.0, 0.0631], ["C", 0.8333, 0.3333, 0.0631], ["C", 0.0, 0.6667, 0.0631], ["C", 0.0, 0.1667, 0.0631], ["Si", 0.1667, 0.5, 0.1012], ["Si", 0.3333, 0.8333, 0.1012], ["Si", 0.1667, 1.0, 0.1012], ["Si", 0.3333, 0.3333, 0.1012], ["Si", 0.5, 0.6667, 0.1012], ["Si", 0.5, 0.1667, 0.1012], ["Si", 0.6667, 0.5, 0.1012], ["Si", 0.8333, 0.8333, 0.1012], ["Si", 0.6667, 1.0, 0.1012], ["Si", 0.8333, 0.3333, 0.1012], ["Si", 0.0, 0.6667, 0.1012], ["Si", 0.0, 0.1667, 0.1012], ["C", 0.1667, 0.6667, 0.1139], ["C", 0.3333, 0.0, 0.1139], ["C", 0.1667, 0.1667, 0.1139], ["C", 0.3333, 0.5, 0.1139], ["C", 0.5, 0.8333, 0.1139], ["C", 0.5, 0.3333, 0.1139], ["C", 0.6667, 0.6667, 0.1139], ["C", 0.8333, 0.0, 0.1139], ["C", 0.6667, 0.1667, 0.1139], ["C", 0.8333, 0.5, 0.1139], ["C", 0.0, 0.8333, 0.1139], ["C", 0.0, 0.3333, 0.1139], ["Si", 0.1667, 0.6667, 0.1518], ["Si", 0.3333, 0.0, 0.1518], ["Si", 0.1667, 0.1667, 0.1518], ["Si", 0.3333, 0.5, 0.1518], ["Si", 0.5, 0.8333, 0.1518], ["Si", 0.5, 0.3333, 0.1518], ["Si", 0.6667, 0.6667, 0.1518], ["Si", 0.8333, 0.0, 0.1518], ["Si", 0.6667, 0.1667, 0.1518], ["Si", 0.8333, 0.5, 0.1518], ["Si", 0.0, 0.8333, 0.1518], ["Si", 0.0, 0.3333, 0.1518], ["C", 1.0, 0.5, 0.1643], ["C", 0.1667, 0.8333, 0.1643], ["C", 0.0, 0.0, 0.1643], ["C", 0.1667, 0.3333, 0.1643], ["C", 0.3333, 0.6667, 0.1643], ["C", 0.3333, 0.1667, 0.1643], ["C", 0.5, 0.5, 0.1643], ["C", 0.6667, 0.8333, 0.1643], ["C", 0.5, 1.0, 0.1643], ["C", 0.6667, 0.3333, 0.1643], ["C", 0.8333, 0.6667, 0.1643], ["C", 0.8333, 0.1667, 0.1643], ["Si", 1.0, 0.5, 0.2024], ["Si", 0.1667, 0.8333, 0.2024], ["Si", 0.0, 0.0, 0.2024], ["Si", 0.1667, 0.3333, 0.2024], ["Si", 0.3333, 0.6667, 0.2024], ["Si", 0.3333, 0.1667, 0.2024], ["Si", 0.5, 0.5, 0.2024], ["Si", 0.6667, 0.8333, 0.2024], ["Si", 0.5, 1.0, 0.2024], ["Si", 0.6667, 0.3333, 0.2024], ["Si", 0.8333, 0.6667, 0.2024], ["Si", 0.8333, 0.1667, 0.2024], ["C", 0.1667, 0.6667, 0.2151], ["C", 0.3333, 0.0, 0.2151], ["C", 0.1667, 0.1667, 0.2151], ["C", 0.3333, 0.5, 0.2151], ["C", 0.5, 0.8333, 0.2151], ["C", 0.5, 0.3333, 0.2151], ["C", 0.6667, 0.6667, 0.2151], ["C", 0.8333, 0.0, 0.2151], ["C", 0.6667, 0.1667, 0.2151], ["C", 0.8333, 0.5, 0.2151], ["C", 0.0, 0.8333, 0.2151], ["C", 0.0, 0.3333, 0.2151], ["H", 0.1667, 0.6667, 0.2366], ["H", 0.3333, 0.0, 0.2366], ["H", 0.1667, 0.1667, 0.2366], ["H", 0.3333, 0.5, 0.2366], ["H", 0.5, 0.8333, 0.2366], ["H", 0.5, 0.3333, 0.2366], ["H", 0.6667, 0.6667, 0.2366], ["H", 0.8333, 0.0, 0.2366], ["H", 0.6667, 0.1667, 0.2366], ["H", 0.8333, 0.5, 0.2366], ["H", 0.0, 0.8333, 0.2366], ["H", 0.0, 0.3333, 0.2366], ["O", 0.0112, 0.021, 0.9664], ["O", 0.7339, 0.0867, 0.8077], ["Hf", 0.6817, 0.2071, 0.8313], ["O", 0.1844, 0.9968, 0.6261], ["O", 0.3185, 0.9013, 0.883], ["O", 0.2531, 0.4775, 0.8722], ["O", 0.4962, 0.0179, 0.9664], ["O", 0.4777, 0.8426, 0.9264], ["Nb", 0.1717, 0.1404, 0.9443], ["O", 0.7836, 0.5648, 0.8579], ["O", 0.9092, 0.7302, 0.6446], ["O", 0.2026, 0.0148, 0.924], ["O", 0.5711, 0.7702, 0.8185], ["Nb", 0.0497, 0.3895, 0.6106], ["O", 0.9622, 0.3479, 0.8046], ["O", 0.7859, 0.6783, 0.807], ["O", 0.5045, 0.0206, 0.5843], ["O", 0.4951, 0.086, 0.9154], ["O", 0.5762, 0.6915, 0.6413], ["O", 0.676, 0.3524, 0.806], ["O", 0.3283, 0.6568, 0.967], ["O", 0.6739, 0.6391, 0.696], ["O", 0.6557, 0.3335, 0.9673], ["Nb", 0.2996, 0.4418, 0.7739], ["Hf", 0.9471, 0.7303, 0.8371], ["O", 0.6872, 0.0451, 0.6348], ["O", 0.8402, 0.8926, 0.6176], ["O", 0.4873, 0.3134, 0.6954], ["O", 0.525, 0.4435, 0.9098], ["O", 0.5003, 0.5178, 0.8623], ["Nb", 0.3446, 0.3948, 0.8928], ["O", 0.1546, 0.3178, 0.5834], ["O", 0.2773, 0.4751, 0.813], ["Hf", 0.1235, 0.5501, 0.8064], ["O", 0.8187, 0.9117, 0.6707], ["O", 0.145, 0.2573, 0.7755], ["O", 0.1292, 0.9365, 0.8443], ["O", 0.034, 0.0089, 0.5837], ["O", 0.1725, 0.8432, 0.5847], ["Hf", 0.4563, 0.6518, 0.6069], ["O", 0.8528, 0.6769, 0.5833], ["O", 0.3114, 0.2132, 0.8748], ["O", 0.333, 0.3078, 0.6376], ["O", 0.467, 0.1098, 0.8417], ["Nb", 0.3446, 0.9694, 0.6112], ["O", 0.8157, 0.6146, 0.9083], ["Nb", 0.7387, 0.9256, 0.8307], ["O", 0.3283, 0.1849, 0.9677], ["Nb", 0.7285, 0.6915, 0.6595], ["O", 0.2218, 0.5118, 0.625], ["O", 0.1816, 0.2599, 0.9155], ["O", 0.1622, 0.3355, 0.9655], ["O", 0.7343, 0.0783, 0.9117], ["O", 0.3524, 0.8351, 0.6287], ["O", 0.672, 0.3333, 0.5837], ["Hf", 0.8733, 0.4781, 0.8874], ["O", 0.8185, 0.6477, 0.9666], ["O", 0.3346, 0.1673, 0.5836], ["O", 0.7969, 0.8235, 0.8566], ["O", 0.6568, 0.4886, 0.6498], ["Hf", 0.9829, 0.8238, 0.6089], ["O", 0.4758, 0.507, 0.585], ["O", 0.6525, 0.7287, 0.9167], ["O", 0.0263, 0.1949, 0.6299], ["O", 0.9113, 0.0005, 0.8097], ["O", 0.246, 0.6652, 0.8387], ["Hf", 0.6881, 0.6453, 0.8817], ["O", 0.3266, 0.6774, 0.5817], ["Hf", 0.5618, 0.4765, 0.7205], ["O", 0.6195, 0.8046, 0.5846], ["O", 0.8778, 0.3481, 0.6293], ["Hf", 0.2196, 0.6603, 0.8818], ["Hf", 0.696, 0.2069, 0.6098], ["O", 0.5206, 0.5236, 0.965], ["Nb", 0.5156, 0.7034, 0.9413], ["O", 0.4999, 0.1521, 0.6314], ["Hf", 0.198, 0.1849, 0.6095], ["Hf", 0.6864, 0.4985, 0.9402], ["Nb", 0.2999, 0.0421, 0.8624], ["Hf", 0.4078, 0.6149, 0.8412], ["O", 0.857, 0.1311, 0.7568], ["O", 0.7552, 0.3656, 0.9212], ["O", 0.8357, 0.1836, 0.5845], ["Nb", 0.8426, 0.0228, 0.6408], ["O", 0.0211, 0.659, 0.8091], ["O", 0.3971, 0.4695, 0.7397], ["O", 0.19, 0.8535, 0.9681], ["O", 0.4548, 0.7556, 0.8745], ["O", 0.8201, 0.1734, 0.9672], ["Hf", 0.3204, 0.9143, 0.9363], ["Nb", 0.9331, 0.1684, 0.7879], ["O", 0.6922, 0.5, 0.7513], ["O", 0.4869, 0.4716, 0.7903], ["Hf", 0.5575, 0.9649, 0.891], ["O", 0.6458, 0.8244, 0.9685], ["O", 0.0489, 0.4715, 0.9035], ["Nb", 0.6736, 0.5066, 0.7893], ["O", 0.2063, 0.7097, 0.9226], ["O", 0.7976, 0.3195, 0.8609], ["O", 0.0423, 0.6613, 0.8685], ["O", 0.2178, 0.5611, 0.7703], ["Hf", 0.4902, 0.304, 0.6555], ["O", 0.6751, 0.023, 0.8554], ["Hf", 0.1507, 0.5079, 0.9401], ["O", 0.3449, 0.5396, 0.9219], ["O", 0.0199, 0.4944, 0.5829], ["O", 0.0129, 0.5032, 0.9672], ["Hf", 0.6805, 0.1724, 0.9397]]}, "structure_after_r2scan": {"lattice_angstrom": [[9.228, 5.328, 0.0], [-9.228, 5.328, 0.0], [0.0, 0.0, 49.758]], "sites_fractional": [["Si", 0.0026, 0.4991, 0.5502], ["Si", 0.1672, 0.8331, 0.5506], ["Si", 0.0043, 0.0003, 0.551], ["Si", 0.1655, 0.3311, 0.5497], ["Si", 0.3313, 0.6683, 0.5497], ["Si", 0.3353, 0.1671, 0.5505], ["Si", 0.4965, 0.4997, 0.5519], ["Si", 0.6594, 0.8279, 0.5524], ["Si", 0.5014, 0.0019, 0.5503], ["Si", 0.6679, 0.3344, 0.5512], ["Si", 0.8345, 0.666, 0.5505], ["Si", 0.8338, 0.1675, 0.5512], ["C", 0.1652, 0.6673, 0.5377], ["C", 0.3338, 0.9999, 0.5383], ["C", 0.1684, 0.1667, 0.5378], ["C", 0.3314, 0.4996, 0.5381], ["C", 0.4998, 0.8352, 0.5379], ["C", 0.5009, 0.335, 0.539], ["C", 0.6656, 0.6649, 0.5391], ["C", 0.8323, 0.9975, 0.5404], ["C", 0.6677, 0.1672, 0.5382], ["C", 0.8349, 0.4995, 0.5385], ["C", 0.0011, 0.8334, 0.538], ["C", 0.9998, 0.3315, 0.5377], ["Si", 0.1661, 0.6669, 0.5], ["Si", 0.3333, 0.9997, 0.5002], ["Si", 0.167, 0.1666, 0.5], ["Si", 0.333, 0.4997, 0.5002], ["Si", 0.5003, 0.834, 0.5002], ["Si", 0.5002, 0.334, 0.5006], ["Si", 0.6661, 0.6662, 0.5007], ["Si", 0.8327, 0.999, 0.5011], ["Si", 0.6669, 0.1666, 0.5003], ["Si", 0.8335, 0.4997, 0.5004], ["Si", 0.0003, 0.8334, 0.5002], ["Si", 0.9998, 0.3329, 0.5], ["C", 0.1667, 0.5, 0.4876], ["C", 0.3333, 0.8333, 0.4876], ["C", 0.1667, 1.0, 0.4876], ["C", 0.3333, 0.3333, 0.4876], ["C", 0.5, 0.6667, 0.4876], ["C", 0.5, 0.1667, 0.4876], ["C", 0.6667, 0.5, 0.4876], ["C", 0.8333, 0.8333, 0.4876], ["C", 0.6667, 1.0, 0.4876], ["C", 0.8333, 0.3333, 0.4876], ["C", 0.0, 0.6667, 0.4876], ["C", 0.0, 0.1667, 0.4876], ["Si", 0.1667, 0.5, 0.4495], ["Si", 0.3333, 0.8333, 0.4495], ["Si", 0.1667, 1.0, 0.4495], ["Si", 0.3333, 0.3333, 0.4495], ["Si", 0.5, 0.6667, 0.4495], ["Si", 0.5, 0.1667, 0.4495], ["Si", 0.6667, 0.5, 0.4495], ["Si", 0.8333, 0.8333, 0.4495], ["Si", 0.6667, 1.0, 0.4495], ["Si", 0.8333, 0.3333, 0.4495], ["Si", 0.0, 0.6667, 0.4495], ["Si", 0.0, 0.1667, 0.4495], ["C", 0.1667, 0.6667, 0.4369], ["C", 0.3333, 0.0, 0.4369], ["C", 0.1667, 0.1667, 0.4369], ["C", 0.3333, 0.5, 0.4369], ["C", 0.5, 0.8333, 0.4369], ["C", 0.5, 0.3333, 0.4369], ["C", 0.6667, 0.6667, 0.4369], ["C", 0.8333, 0.0, 0.4369], ["C", 0.6667, 0.1667, 0.4369], ["C", 0.8333, 0.5, 0.4369], ["C", 0.0, 0.8333, 0.4369], ["C", 0.0, 0.3333, 0.4369], ["Si", 0.1667, 0.6667, 0.3989], ["Si", 0.3333, 0.0, 0.3989], ["Si", 0.1667, 0.1667, 0.3989], ["Si", 0.3333, 0.5, 0.3989], ["Si", 0.5, 0.8333, 0.3989], ["Si", 0.5, 0.3333, 0.3989], ["Si", 0.6667, 0.6667, 0.3989], ["Si", 0.8333, 0.0, 0.3989], ["Si", 0.6667, 0.1667, 0.3989], ["Si", 0.8333, 0.5, 0.3989], ["Si", 0.0, 0.8333, 0.3989], ["Si", 0.0, 0.3333, 0.3989], ["C", 1.0, 0.5, 0.3864], ["C", 0.1667, 0.8333, 0.3864], ["C", 0.0, 0.0, 0.3864], ["C", 0.1667, 0.3333, 0.3864], ["C", 0.3333, 0.6667, 0.3864], ["C", 0.3333, 0.1667, 0.3864], ["C", 0.5, 0.5, 0.3864], ["C", 0.6667, 0.8333, 0.3864], ["C", 0.5, 1.0, 0.3864], ["C", 0.6667, 0.3333, 0.3864], ["C", 0.8333, 0.6667, 0.3864], ["C", 0.8333, 0.1667, 0.3864], ["Si", 1.0, 0.5, 0.3483], ["Si", 0.1667, 0.8333, 0.3483], ["Si", 0.0, 0.0, 0.3483], ["Si", 0.1667, 0.3333, 0.3483], ["Si", 0.3333, 0.6667, 0.3483], ["Si", 0.3333, 0.1667, 0.3483], ["Si", 0.5, 0.5, 0.3483], ["Si", 0.6667, 0.8333, 0.3483], ["Si", 0.5, 1.0, 0.3483], ["Si", 0.6667, 0.3333, 0.3483], ["Si", 0.8333, 0.6667, 0.3483], ["Si", 0.8333, 0.1667, 0.3483], ["C", 0.1667, 0.6667, 0.3357], ["C", 0.3333, 0.0, 0.3357], ["C", 0.1667, 0.1667, 0.3357], ["C", 0.3333, 0.5, 0.3357], ["C", 0.5, 0.8333, 0.3357], ["C", 0.5, 0.3333, 0.3357], ["C", 0.6667, 0.6667, 0.3357], ["C", 0.8333, 0.0, 0.3357], ["C", 0.6667, 0.1667, 0.3357], ["C", 0.8333, 0.5, 0.3357], ["C", 0.0, 0.8333, 0.3357], ["C", 0.0, 0.3333, 0.3357], ["H", 0.1667, 0.6667, 0.3142], ["H", 0.3333, 0.0, 0.3142], ["H", 0.1667, 0.1667, 0.3142], ["H", 0.3333, 0.5, 0.3142], ["H", 0.5, 0.8333, 0.3142], ["H", 0.5, 0.3333, 0.3142], ["H", 0.6667, 0.6667, 0.3142], ["H", 0.8333, 0.0, 0.3142], ["H", 0.6667, 0.1667, 0.3142], ["H", 0.8333, 0.5, 0.3142], ["H", 0.0, 0.8333, 0.3142], ["H", 0.0, 0.3333, 0.3142], ["Si", 0.9993, 0.4985, 0.9999], ["Si", 0.1689, 0.8369, 0.999], ["Si", 0.9991, 0.9994, 0.9997], ["Si", 0.1652, 0.3331, 0.9999], ["Si", 0.3323, 0.6646, 0.0002], ["Si", 0.3337, 0.1677, 0.001], ["Si", 0.5032, 0.5028, 0.9993], ["Si", 0.6648, 0.8316, 0.0011], ["Si", 0.4992, 0.9999, 0.9999], ["Si", 0.6652, 0.3307, 0.0006], ["Si", 0.8323, 0.6635, 0.9996], ["Si", 0.8319, 0.1674, 0.9995], ["C", 0.1666, 0.6683, 0.0119], ["C", 0.3342, 0.0016, 0.0127], ["C", 0.1657, 0.1661, 0.0124], ["C", 0.3345, 0.4992, 0.0123], ["C", 0.4981, 0.833, 0.0126], ["C", 0.4998, 0.3348, 0.0122], ["C", 0.6679, 0.6668, 0.013], ["C", 0.8332, 1.0, 0.0118], ["C", 0.6649, 0.1649, 0.0128], ["C", 0.8327, 0.4979, 0.0126], ["C", 0.9997, 0.8327, 0.0115], ["C", 0.9991, 0.3323, 0.0128], ["Si", 0.1666, 0.6671, 0.0502], ["Si", 0.3336, 0.0002, 0.0506], ["Si", 0.1662, 0.1665, 0.0505], ["Si", 0.3337, 0.4998, 0.0504], ["Si", 0.4993, 0.8332, 0.0506], ["Si", 0.4998, 0.3338, 0.0505], ["Si", 0.6667, 0.6663, 0.0506], ["Si", 0.8336, 0.0001, 0.0503], ["Si", 0.6663, 0.1663, 0.0506], ["Si", 0.8333, 0.4994, 0.0505], ["Si", 0.9998, 0.833, 0.0501], ["Si", 0.9996, 0.333, 0.0504], ["C", 0.1667, 0.5, 0.0631], ["C", 0.3333, 0.8333, 0.0631], ["C", 0.1667, 1.0, 0.0631], ["C", 0.3333, 0.3333, 0.0631], ["C", 0.5, 0.6667, 0.0631], ["C", 0.5, 0.1667, 0.0631], ["C", 0.6667, 0.5, 0.0631], ["C", 0.8333, 0.8333, 0.0631], ["C", 0.6667, 1.0, 0.0631], ["C", 0.8333, 0.3333, 0.0631], ["C", 0.0, 0.6667, 0.0631], ["C", 0.0, 0.1667, 0.0631], ["Si", 0.1667, 0.5, 0.1012], ["Si", 0.3333, 0.8333, 0.1012], ["Si", 0.1667, 1.0, 0.1012], ["Si", 0.3333, 0.3333, 0.1012], ["Si", 0.5, 0.6667, 0.1012], ["Si", 0.5, 0.1667, 0.1012], ["Si", 0.6667, 0.5, 0.1012], ["Si", 0.8333, 0.8333, 0.1012], ["Si", 0.6667, 1.0, 0.1012], ["Si", 0.8333, 0.3333, 0.1012], ["Si", 0.0, 0.6667, 0.1012], ["Si", 0.0, 0.1667, 0.1012], ["C", 0.1667, 0.6667, 0.1139], ["C", 0.3333, 0.0, 0.1139], ["C", 0.1667, 0.1667, 0.1139], ["C", 0.3333, 0.5, 0.1139], ["C", 0.5, 0.8333, 0.1139], ["C", 0.5, 0.3333, 0.1139], ["C", 0.6667, 0.6667, 0.1139], ["C", 0.8333, 0.0, 0.1139], ["C", 0.6667, 0.1667, 0.1139], ["C", 0.8333, 0.5, 0.1139], ["C", 0.0, 0.8333, 0.1139], ["C", 0.0, 0.3333, 0.1139], ["Si", 0.1667, 0.6667, 0.1518], ["Si", 0.3333, 0.0, 0.1518], ["Si", 0.1667, 0.1667, 0.1518], ["Si", 0.3333, 0.5, 0.1518], ["Si", 0.5, 0.8333, 0.1518], ["Si", 0.5, 0.3333, 0.1518], ["Si", 0.6667, 0.6667, 0.1518], ["Si", 0.8333, 0.0, 0.1518], ["Si", 0.6667, 0.1667, 0.1518], ["Si", 0.8333, 0.5, 0.1518], ["Si", 0.0, 0.8333, 0.1518], ["Si", 0.0, 0.3333, 0.1518], ["C", 1.0, 0.5, 0.1643], ["C", 0.1667, 0.8333, 0.1643], ["C", 0.0, 0.0, 0.1643], ["C", 0.1667, 0.3333, 0.1643], ["C", 0.3333, 0.6667, 0.1643], ["C", 0.3333, 0.1667, 0.1643], ["C", 0.5, 0.5, 0.1643], ["C", 0.6667, 0.8333, 0.1643], ["C", 0.5, 1.0, 0.1643], ["C", 0.6667, 0.3333, 0.1643], ["C", 0.8333, 0.6667, 0.1643], ["C", 0.8333, 0.1667, 0.1643], ["Si", 1.0, 0.5, 0.2024], ["Si", 0.1667, 0.8333, 0.2024], ["Si", 0.0, 0.0, 0.2024], ["Si", 0.1667, 0.3333, 0.2024], ["Si", 0.3333, 0.6667, 0.2024], ["Si", 0.3333, 0.1667, 0.2024], ["Si", 0.5, 0.5, 0.2024], ["Si", 0.6667, 0.8333, 0.2024], ["Si", 0.5, 1.0, 0.2024], ["Si", 0.6667, 0.3333, 0.2024], ["Si", 0.8333, 0.6667, 0.2024], ["Si", 0.8333, 0.1667, 0.2024], ["C", 0.1667, 0.6667, 0.2151], ["C", 0.3333, 0.0, 0.2151], ["C", 0.1667, 0.1667, 0.2151], ["C", 0.3333, 0.5, 0.2151], ["C", 0.5, 0.8333, 0.2151], ["C", 0.5, 0.3333, 0.2151], ["C", 0.6667, 0.6667, 0.2151], ["C", 0.8333, 0.0, 0.2151], ["C", 0.6667, 0.1667, 0.2151], ["C", 0.8333, 0.5, 0.2151], ["C", 0.0, 0.8333, 0.2151], ["C", 0.0, 0.3333, 0.2151], ["H", 0.1667, 0.6667, 0.2366], ["H", 0.3333, 0.0, 0.2366], ["H", 0.1667, 0.1667, 0.2366], ["H", 0.3333, 0.5, 0.2366], ["H", 0.5, 0.8333, 0.2366], ["H", 0.5, 0.3333, 0.2366], ["H", 0.6667, 0.6667, 0.2366], ["H", 0.8333, 0.0, 0.2366], ["H", 0.6667, 0.1667, 0.2366], ["H", 0.8333, 0.5, 0.2366], ["H", 0.0, 0.8333, 0.2366], ["H", 0.0, 0.3333, 0.2366], ["O", 0.012, 0.0074, 0.9659], ["O", 0.7572, 0.068, 0.8104], ["Hf", 0.6864, 0.1675, 0.8361], ["O", 0.1819, 0.9912, 0.626], ["O", 0.3233, 0.8453, 0.8882], ["O", 0.2675, 0.4437, 0.8722], ["O", 0.4962, 0.001, 0.9664], ["O", 0.4838, 0.8203, 0.9257], ["Nb", 0.1742, 0.0831, 0.9431], ["O", 0.7995, 0.5396, 0.8602], ["O", 0.9051, 0.7201, 0.644], ["O", 0.2075, 0.9734, 0.9166], ["O", 0.5957, 0.7442, 0.8196], ["Nb", 0.0479, 0.3838, 0.6105], ["O", 0.9883, 0.3352, 0.8051], ["O", 0.8043, 0.63, 0.8089], ["O", 0.5023, 0.0155, 0.5841], ["O", 0.4841, 0.0606, 0.9146], ["O", 0.5769, 0.6818, 0.6417], ["O", 0.668, 0.3007, 0.8094], ["O", 0.3318, 0.6551, 0.9669], ["O", 0.6851, 0.6227, 0.697], ["O", 0.6557, 0.3234, 0.9676], ["Nb", 0.3195, 0.4211, 0.775], ["Hf", 0.9726, 0.7036, 0.8409], ["O", 0.6864, 0.0361, 0.6338], ["O", 0.8409, 0.8889, 0.6175], ["O", 0.499, 0.2992, 0.6963], ["O", 0.538, 0.4268, 0.9127], ["O", 0.519, 0.494, 0.8651], ["Nb", 0.3593, 0.3735, 0.8956], ["O", 0.1538, 0.3132, 0.5834], ["O", 0.2968, 0.4519, 0.814], ["Hf", 0.1507, 0.5353, 0.8078], ["O", 0.8165, 0.9, 0.6707], ["O", 0.1616, 0.238, 0.7759], ["O", 0.153, 0.9089, 0.8542], ["O", 0.033, 0.0046, 0.5837], ["O", 0.1721, 0.8394, 0.5844], ["Hf", 0.4616, 0.6495, 0.6065], ["O", 0.8512, 0.6742, 0.5831], ["O", 0.3299, 0.1976, 0.8783], ["O", 0.3311, 0.2969, 0.6387], ["O", 0.495, 0.0634, 0.8578], ["Nb", 0.3434, 0.9667, 0.611], ["O", 0.8359, 0.5989, 0.9095], ["Nb", 0.7651, 0.901, 0.8312], ["O", 0.3279, 0.1676, 0.967], ["Nb", 0.7284, 0.6813, 0.6602], ["O", 0.2195, 0.5039, 0.6251], ["O", 0.2009, 0.228, 0.9198], ["O", 0.163, 0.3359, 0.9672], ["O", 0.7294, 0.0592, 0.912], ["O", 0.3482, 0.8318, 0.6289], ["O", 0.6715, 0.3286, 0.5838], ["Hf", 0.8845, 0.4495, 0.8892], ["O", 0.8229, 0.6458, 0.9672], ["O", 0.3338, 0.164, 0.5836], ["O", 0.827, 0.801, 0.8572], ["O", 0.652, 0.477, 0.6495], ["Hf", 0.982, 0.8185, 0.6086], ["O", 0.4775, 0.5035, 0.5849], ["O", 0.6646, 0.7045, 0.9189], ["O", 0.0248, 0.1877, 0.6297], ["O", 0.9307, 0.9781, 0.8086], ["O", 0.2689, 0.6384, 0.8411], ["Hf", 0.7081, 0.6293, 0.8832], ["O", 0.3294, 0.6732, 0.582], ["Hf", 0.5826, 0.4584, 0.7219], ["O", 0.6227, 0.8023, 0.5846], ["O", 0.8768, 0.3427, 0.6295], ["Hf", 0.2337, 0.6202, 0.8847], ["Hf", 0.6965, 0.203, 0.6097], ["O", 0.5211, 0.5175, 0.9657], ["Nb", 0.5224, 0.6835, 0.9422], ["O", 0.5007, 0.1467, 0.6312], ["Hf", 0.198, 0.1812, 0.6097], ["Hf", 0.702, 0.4906, 0.9413], ["Nb", 0.3089, 0.011, 0.876], ["Hf", 0.4298, 0.5891, 0.8425], ["O", 0.8712, 0.1219, 0.7583], ["O", 0.7565, 0.3449, 0.9218], ["O", 0.8365, 0.1824, 0.5844], ["Nb", 0.8421, 0.016, 0.6412], ["O", 0.0588, 0.6537, 0.8116], ["O", 0.4202, 0.4519, 0.7413], ["O", 0.1874, 0.8629, 0.9663], ["O", 0.4805, 0.7289, 0.8753], ["O", 0.819, 0.1666, 0.9671], ["Hf", 0.3251, 0.8764, 0.9363], ["Nb", 0.9512, 0.1536, 0.789], ["O", 0.702, 0.461, 0.7532], ["O", 0.5024, 0.4429, 0.7923], ["Hf", 0.5604, 0.9412, 0.8891], ["O", 0.6467, 0.8165, 0.9684], ["O", 0.0543, 0.4327, 0.905], ["Nb", 0.6834, 0.4624, 0.7915], ["O", 0.1969, 0.6742, 0.9243], ["O", 0.8173, 0.2946, 0.8619], ["O", 0.0585, 0.6225, 0.8695], ["O", 0.247, 0.5483, 0.7718], ["Hf", 0.4895, 0.293, 0.6563], ["O", 0.7062, 0.9928, 0.8573], ["Hf", 0.1459, 0.4811, 0.9427], ["O", 0.3446, 0.5218, 0.9215], ["O", 0.0208, 0.4918, 0.583], ["O", 0.0077, 0.4962, 0.9672], ["Hf", 0.6738, 0.1504, 0.9398]]}, "definitions": "The barrier for holes is the channel's valence edge less the insulator's, and that for electrons is the insulator's conduction edge less the channel's. By our own rule, the glass's valence edge passes over one filled level for every 20 anions, which in oxides usually puts it 0.2 to 0.7 eV under the highest, and with nitrogen can put it further. Its conduction edge passes over up to as many empty levels that are spread over fewer than ten atoms.", "run_times": ["r²SCAN and HSE06 on the channel's crystal (8 atoms): 8 s on 16 vCPUs (Intel Xeon).", "melt, quench and vibrations of the glass with PET-MAD, 6 runs (96 atoms): 1,964 to 2,461 s each on 4 vCPUs (AMD EPYC).", "r²SCAN relaxation of the glass in the DFT code, 6 runs (96 atoms): 124 to 821 s each on 16 vCPUs (AMD EPYC).", "levels of the glass in the DFT code, once with HSE06 and twice with dielectric-dependent PBE0, 6 runs (96 atoms): 454 to 756 s each on 16 vCPUs (AMD EPYC, Intel Xeon).", "melt and quench of the insulator on the channel with PET-MAD, 10 runs (276 atoms): 1,197 to 3,746 s each on 16 vCPUs (AMD EPYC, Intel Xeon).", "r²SCAN relaxation of the stack in the DFT code, 10 runs (372 atoms): 274 to 1,148 s each on 16 vCPUs (AMD EPYC, Intel Xeon)."]}